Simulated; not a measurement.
{"formula": "WSe2", "space_group": "P6_3/mmc", "property": "the electronic and static permittivities, Born charges and optical vibrations at Γ", "method": {"name": "the dielectric response, starting from the crystal as relaxed in revPBE", "program": "our DFT code", "run_in": "revPBE", "as_run": ["Our DFT code calculated the response to a field and the vibrations at Γ by perturbation theory in revPBE, for the relaxed crystal. The k-mesh may be coarse for the vibrations. It wasn't refined further, since a small error in their forces would change the static permittivity by under 4%."], "by_quantity": ["birefringence: revPBE, of the electrons alone, at long wavelengths; in size", "refractive index: revPBE, of the electrons alone, at long wavelengths"], "in_general": "Perturbation theory gives the electronic permittivity and, except in most magnets, the Born charges. Where it can't take the ground state's functional, another stands in. Harmonic vibrations give the ions' part. Against measurements, r²SCAN's electronic permittivity was typically 5% off (HSE06's 2%), at worst 31% high or 66% low, and the top frequency 3%. Across 120 crystals, r²SCAN's static permittivity was typically 4% off below 20, and 21% above. Our DFT code gives the electrons' response and force constants. A repeat uses VASP. Our own scripts take slopes where runs give only forces or Berry phases, impose symmetry and sum rules, find the modes, and apply Gonze and Lee's formulas.", "caveats": ["In our tests r²SCAN's ε∞ was 7% above measurement in GaAs, but 29% in Cu₂O, whose band edge has d states."]}, "notes": ["Our DFT code calculated the response to a field and the vibrations at Γ by perturbation theory in revPBE, for the relaxed crystal. The k-mesh may be coarse for the vibrations. It wasn't refined further, since a small error in their forces would change the static permittivity by under 4%."], "caution": "Some of these results are doubtful; see the notes after them.", "structure": {"cell": {"a": 3.34, "c": 19.239}, "sites": [["W", "2c", "1/3", "2/3", 0.25], ["Se", "4f", "1/3", "2/3", 0.6627]], "relaxed_in": "revPBE", "starting_structure": "a measured one from the Crystallography Open Database"}, "values": {"electronic_permittivity": 7.87, "static_permittivity": 8.0, "refractive_index": 2.804, "birefringence": 1.717, "lowest_optical_vibration_at_Γ_in_cm⁻¹": -1, "highest_vibration_at_Γ_without_the_longitudinal_shift_in_cm⁻¹": 296, "highest_vibration_at_Γ_with_the_longitudinal_shift_in_cm⁻¹": 296}, "notes_on_the_results": {"notes": ["Electronic permittivity ε∞, with the ions held: 10.61 in the plane of a and b and 2.37 along c, with a mean of 7.87. Well below the gap and above the vibrations, the mean gives a refractive index of 2.804, and the birefringence is 1.717, with the lower index for a field along c. In revPBE, whose gaps are usually too narrow, the least direct gap is only 1.49 eV, so the index and the figures that follow from it may be too large. In our tests r²SCAN's ε∞ was 7% above measurement in GaAs, but 29% in Cu₂O, whose band edge has d states.", "Born charges in e, as means over directions: W −0.81 (principal values −1.13, −1.13 and −0.19), Se +0.41 (principal values +0.09, +0.56 and +0.56).", "Static permittivity, with the ions free and the cell held: 10.8 in the plane of a and b and 2.38 along c, with a mean of 7.96. Of the 0.10 that the ions add to the mean, 0.09 comes from the vibration at 236 cm⁻¹ (kinetic energy 54% Se and 46% W). No mean frequency of the polar vibrations is given, since the lowest vibration came out imaginary.", "Optical vibrations at Γ, without the longitudinal shift, in cm⁻¹: 1i (×2), 2, 166 (×2), 166 (×2), 236* (×2), 236 (×2), 240, 240, 295*, 296. Those marked * are infrared-active. The lowest one's kinetic energy is 54% W and 46% Se, and the highest one's 54% Se and 46% W. With the field that a long polar wave brings, the highest frequency in any direction is 296 cm⁻¹.", "The lowest frequency is too near zero to tell whether the crystal would distort, since for such a vibration a real one under 20 cm⁻¹ can't be told from an imaginary one."], "on_the_method": {"caveats": ["In revPBE, whose gaps are usually too narrow, the least direct gap is only 1.49 eV, so the index and the figures that follow from it may be too large.", "No mean frequency of the polar vibrations is given, since the lowest vibration came out imaginary.", "The lowest frequency is too near zero to tell whether the crystal would distort, since for such a vibration a real one under 20 cm⁻¹ can't be told from an imaginary one.", "Its layers, chains or molecules are all but unbound in this functional, so its volume probably depends on where the relaxation stopped."]}}, "run_times": {"this_calculation": ["Our DFT code, revPBE DFPT Γ-point phonons, permittivity and Born charges with their ground state (6 atoms, 162 k-points, 162-point k-mesh for the density and further k-points of its own for the field's response): 76 s on 4 vCPUs (Intel Xeon)."]}}